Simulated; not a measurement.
{"formula": "BiVO4", "space_group": "I4_1/a", "property": "shifts of the vibrations at Γ with pressure", "method": {"name": "harmonic modes at Γ, from force constants by perturbation theory in r²SCAN, in cells with 2% less and more volume, with the shape and atoms relaxed", "program": "The DFT code, with our own scripts for the modes and their slopes", "known_error": "In our tests on 14 insulators without moments, half of 62 measured slopes, all under 10 cm⁻¹ per GPa, were met within 0.4, and nine in ten within 1.1."}, "notes": ["A Grüneisen parameter is −d ln ν/d ln V, and a slope is that times the frequency over the bulk modulus, both at zero pressure and 0 K.", "In our tests, two codes' Grüneisen parameters differed by up to 0.15 for lines above 170 cm⁻¹, and mostly by up to 0.4 for those from 90 to 150, and none under 90 was compared. For a line near 90 cm⁻¹ that pressure softens fast, they were −5.9 and −4.4.", "Polar modes are taken at their transverse frequencies.", "The vibrations are calculated without spin–orbit coupling, which can shift them with such heavy atoms.", "The remaining notes are on the crystal's structure and ground state.", "With spin–orbit coupling a gap in r²SCAN is usually too narrow, so it needn't be nearer the real one than the gap without."], "structure": {"origin_choice": 2, "cell": {"a": 5.121, "c": 11.621}, "sites": [["Bi", "4a", 0, 0.25, 0.125], ["V", "4b", 0, 0.25, 0.625], ["O", "16f", 0.1391, 0.0011, 0.7037]], "relaxed_in": "r²SCAN", "starting_structure": "a calculated one from the Materials Project"}, "values": {"highest_mode_slope_cm-1_per_GPa": 3.1, "highest_mode_gruneisen_parameter": 0.53, "least_gruneisen_parameter_of_modes_from_50_cm-1": -0.6, "modes": [{"frequency_cm-1": 55, "symmetry": "Eg", "allowed_in": "Raman", "gruneisen_parameter": 16.5, "slope_cm-1_per_GPa": 6.6, "kinetic_energy_and_motion": "Bi 89%"}, {"frequency_cm-1": 142, "symmetry": "Eu", "allowed_in": "infrared", "gruneisen_parameter": -0.6, "slope_cm-1_per_GPa": -0.6, "kinetic_energy_and_motion": "O 90%; turns VO₄ groups"}, {"frequency_cm-1": 223, "symmetry": "Ag", "allowed_in": "Raman", "gruneisen_parameter": 0.79, "slope_cm-1_per_GPa": 1.3, "kinetic_energy_and_motion": "O 100%; turns VO₄ groups"}, {"frequency_cm-1": 344, "symmetry": "Ag", "allowed_in": "Raman", "gruneisen_parameter": 0.94, "slope_cm-1_per_GPa": 2.3, "kinetic_energy_and_motion": "O 100%; bends VO₄ groups"}, {"frequency_cm-1": 352, "symmetry": "Bg", "allowed_in": "Raman", "gruneisen_parameter": 1.09, "slope_cm-1_per_GPa": 2.8, "kinetic_energy_and_motion": "O 99%; bends VO₄ groups"}, {"frequency_cm-1": 386, "symmetry": "Bg", "allowed_in": "Raman", "gruneisen_parameter": 0.66, "slope_cm-1_per_GPa": 1.8, "kinetic_energy_and_motion": "O 98%; bends VO₄ groups"}, {"frequency_cm-1": 393, "symmetry": "Eg", "allowed_in": "Raman", "gruneisen_parameter": 0.63, "slope_cm-1_per_GPa": 1.8, "kinetic_energy_and_motion": "O 92%; bends VO₄ groups"}, {"frequency_cm-1": 707, "symmetry": "Eg", "allowed_in": "Raman", "gruneisen_parameter": 0.87, "slope_cm-1_per_GPa": 4.4, "kinetic_energy_and_motion": "O 62%, V 38%; stretches V–O antisymmetrically"}, {"frequency_cm-1": 742, "symmetry": "Bg", "allowed_in": "Raman", "gruneisen_parameter": 0.62, "slope_cm-1_per_GPa": 3.3, "kinetic_energy_and_motion": "O 59%, V 40%; stretches V–O antisymmetrically"}, {"frequency_cm-1": 825, "symmetry": "Ag", "allowed_in": "Raman", "gruneisen_parameter": 0.53, "slope_cm-1_per_GPa": 3.1, "kinetic_energy_and_motion": "O 100%; stretches V–O symmetrically"}], "other_modes_as_cm-1_and_gruneisen_parameter": [[61, 18.7], [63, 18.1], [100, 10.1], [129, -0.1], [138, 0.8], [265, 2.05], [274, 0.28], [275, -0.39], [340, 0.5], [421, 0.87], [453, 1.31], [704, 0.8], [715, 0.74], [814, 0.57]], "bulk_modulus_GPa": 139, "percent_change_of_axes_for_1_percent_of_volume": {"a": 0.27, "c": 0.45}}, "measured": ["The measured highest Raman-active phonon that isn't an LO mode is 831 cm⁻¹, at room temperature, by Raman scattering, on single crystals and a powder, for the crystal whose published structure has space group C2/c (Pellicer-Porres et al., Physical Review B, 2018).", "A measured frequency includes anharmonicity, which a harmonic one leaves out, and a mode that the measurement doesn't see can lie higher.", "Measured on BiVO4 (C2/c): bulk modulus 150 GPa."], "ground_state": {"method": "r²SCAN", "program": "dft", "energy_above_hull_meV_per_atom": 0, "magnetic_order": "none"}, "notes_on_the_results": {"notes": ["A separate calculation of its harmonic spectrum, by frozen waves, found no imaginary mode at its own wavevectors.", "The remaining notes are on the crystal's structure and ground state.", "The crystal's relaxation began in space group C2/c with 12 atoms in the primitive cell, and ended within 0.03 Å of the higher symmetry of space group I4_1/a.", "Without spin–orbit coupling, a wide gap in r²SCAN of an oxide of Bi is typically within about 10% of the measured edge of absorption."]}, "run_times": {"this_property": ["r²SCAN relaxation in a fixed cell, 5 runs (12 atoms, 256 k-points): from 6 s (1 step) to 21 s (4 steps) on 16 vCPUs, summing to 75 s.", "r²SCAN DFPT Γ-point phonons with their ground state, 3 runs (12 atoms, 128 k-points): 1.9 to 4.9 min each on 16 vCPUs (AMD EPYC), summing to 9.3 min.", "Together these used 2.8 vCPU-hours."]}}